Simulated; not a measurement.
{"formula": "TaVIr2Si2", "space_group": "Pm", "property": "electric field gradients and quadrupole couplings", "method": {"name": "r²SCAN", "program": "dft", "known_error": "These runs use's own PAW data, which differ from the ground state's."}, "notes": ["The gradients are for atoms at rest. Vzz is the tensor's principal value of largest size. A coupling is the size of eQVzz/h, for the isotope's tabulated quadrupole moment Q (Stone, IAEA, INDC(NDS)-0833, 2021). A site's number counts its element's sites in the structure's order.", "Spin–orbit coupling is left out, which can move the gradients at and beside Ta and Ir. In our tests it moved some heavy elements' by next to nothing, and Bi's in Bi₂Se₃ by over half.", "The remaining notes are on the crystal's structure and ground state.", "In an intermetallic compound, boride, carbide or silicide of a transition metal, the gap in r²SCAN can be too wide as well as too narrow."], "caution": "Some of these results are doubtful; see the notes after them.", "values": {"sites": {"Ta1": {"Vzz_1e21_V_per_m2": -1.81, "asymmetry": 0.48, "isotope": "181Ta", "quadrupole_coupling_size_MHz": 139, "highest_NQR_line_MHz": 29.0}, "Ta2": {"Vzz_1e21_V_per_m2": -3.17, "asymmetry": 0.16, "isotope": "181Ta", "quadrupole_coupling_size_MHz": 243, "highest_NQR_line_MHz": 52.0}, "Ta3": {"Vzz_1e21_V_per_m2": -3.21, "asymmetry": 0.44, "isotope": "181Ta", "quadrupole_coupling_size_MHz": 246, "highest_NQR_line_MHz": 51.7}, "Ta4": {"Vzz_1e21_V_per_m2": 2.16, "asymmetry": 0.72, "isotope": "181Ta", "quadrupole_coupling_size_MHz": 166, "highest_NQR_line_MHz": 33.5}, "V1": {"Vzz_1e21_V_per_m2": -0.49, "asymmetry": 0.89, "isotope": "51V", "quadrupole_coupling_size_MHz": 0.61, "highest_NQR_line_MHz": 0.12}, "V2": {"Vzz_1e21_V_per_m2": 0.52, "asymmetry": 0.39, "isotope": "51V", "quadrupole_coupling_size_MHz": 0.652, "highest_NQR_line_MHz": 0.138}, "V3": {"Vzz_1e21_V_per_m2": 0.54, "asymmetry": 0.55, "isotope": "51V", "quadrupole_coupling_size_MHz": 0.677, "highest_NQR_line_MHz": 0.141}, "V4": {"Vzz_1e21_V_per_m2": 0.8, "asymmetry": 0.37, "isotope": "51V", "quadrupole_coupling_size_MHz": 1.01, "highest_NQR_line_MHz": 0.213}, "Ir1": {"Vzz_1e21_V_per_m2": -0.91, "asymmetry": 0.93, "Vzz_axis": "at 12° to its shortest bond (to Ta)", "isotope": "191Ir", "quadrupole_coupling_size_MHz": 17.9, "highest_NQR_line_MHz": 10.2}, "Ir2": {"Vzz_1e21_V_per_m2": -8.9, "asymmetry": 0.09, "Vzz_axis": "along its bonds to Si and Ta", "isotope": "191Ir", "quadrupole_coupling_size_MHz": 176, "highest_NQR_line_MHz": 87.9}, "Ir3": {"Vzz_1e21_V_per_m2": -11.7, "asymmetry": 0.79, "Vzz_axis": "along a", "isotope": "191Ir", "quadrupole_coupling_size_MHz": 230, "highest_NQR_line_MHz": 127}, "Ir4": {"Vzz_1e21_V_per_m2": -8.84, "asymmetry": 0.07, "Vzz_axis": "along its bonds to Si and Ta", "isotope": "191Ir", "quadrupole_coupling_size_MHz": 175, "highest_NQR_line_MHz": 87.3}, "Ir5": {"Vzz_1e21_V_per_m2": -10.6, "asymmetry": 0.81, "Vzz_axis": "along b", "isotope": "191Ir", "quadrupole_coupling_size_MHz": 209, "highest_NQR_line_MHz": 115}, "Ir6": {"Vzz_1e21_V_per_m2": 12.0, "asymmetry": 0.15, "Vzz_axis": "along its bonds to Si and V", "isotope": "191Ir", "quadrupole_coupling_size_MHz": 236, "highest_NQR_line_MHz": 119}, "Ir7": {"Vzz_1e21_V_per_m2": -10.7, "asymmetry": 0.77, "Vzz_axis": "along b", "isotope": "191Ir", "quadrupole_coupling_size_MHz": 211, "highest_NQR_line_MHz": 116}, "Ir8": {"Vzz_1e21_V_per_m2": -8.82, "asymmetry": 0.01, "Vzz_axis": "along its bonds to Si and Ta", "isotope": "191Ir", "quadrupole_coupling_size_MHz": 174, "highest_NQR_line_MHz": 87.0}, "Si1": {"Vzz_1e21_V_per_m2": -0.73, "asymmetry": 0.89}, "Si2": {"Vzz_1e21_V_per_m2": -0.56, "asymmetry": 0.5}, "Si3": {"Vzz_1e21_V_per_m2": -0.34, "asymmetry": 0.98}, "Si4": {"Vzz_1e21_V_per_m2": 0.62, "asymmetry": 0.6}, "Si5": {"Vzz_1e21_V_per_m2": 0.33, "asymmetry": 0.06}, "Si6": {"Vzz_1e21_V_per_m2": -0.51, "asymmetry": 0.64}, "Si7": {"Vzz_1e21_V_per_m2": 0.76, "asymmetry": 0.06}, "Si8": {"Vzz_1e21_V_per_m2": 0.83, "asymmetry": 0.33}}}, "structure": {"cell": {"a": 8.229, "b": 4.117, "c": 12.339, "beta": 109.47}, "sites": [["Ta", "1a", 0, 0, 0], ["Ta", "1a", 0.2512, 0, 0.496], ["Ta", "1a", 0.5031, 0, 0.999], ["Ta", "1b", 0.1232, 0.5, 0.7456], ["V", "1a", 0.7473, 0, 0.4945], ["V", "1b", 0.3777, 0.5, 0.249], ["V", "1b", 0.6258, 0.5, 0.7445], ["V", "1b", 0.8754, 0.5, 0.2501], ["Ir", "1a", 0.1876, 0, 0.8736], ["Ir", "1a", 0.4416, 0, 0.3695], ["Ir", "1a", 0.6867, 0, 0.8673], ["Ir", "1a", 0.9323, 0, 0.3715], ["Ir", "1b", 0.0654, 0.5, 0.1298], ["Ir", "1b", 0.32, 0.5, 0.6236], ["Ir", "1b", 0.5672, 0.5, 0.1282], ["Ir", "1b", 0.8053, 0.5, 0.6169], ["Si", "1a", 0.1264, 0, 0.2506], ["Si", "1a", 0.3782, 0, 0.7472], ["Si", "1a", 0.627, 0, 0.2488], ["Si", "1a", 0.8697, 0, 0.742], ["Si", "1b", 0.2526, 0.5, 0.0027], ["Si", "1b", 0.5011, 0.5, 0.4931], ["Si", "1b", 0.7511, 0.5, 0.9975], ["Si", "1b", 0.9958, 0.5, 0.4951]], "relaxed_in": "r²SCAN", "starting_structure": "a calculated one from the Open Quantum Materials Database"}, "ground_state": {"method": "r²SCAN", "program": "dft", "energy_above_hull_meV_per_atom": 67, "magnetic_order": "none"}, "notes_on_the_results": {"notes": ["By Löwdin's projections in the DFT code, Ir3's d orbitals hold 7.96 electrons, and dxy + dx²−y² − (dxz + dyz)/2 − dz² is −0.01, with z along the axis of Vzz; Ir6's d orbitals hold 7.93 electrons, and dxy + dx²−y² − (dxz + dyz)/2 − dz² is +0.01, with z along the axis of Vzz; Ir7's d orbitals hold 7.95 electrons, and dxy + dx²−y² − (dxz + dyz)/2 − dz² is −0.01, with z along the axis of Vzz. These counts move charge from anions to cations, so they compare only between sites with like neighbours, and to about 0.03 electron. A positive imbalance makes Vzz more positive, but uneven p orbitals, which aren't counted, often outweigh it.", "The gradient at Ir1, Ir2, Ir3, Ir4, Ir5, Ir6, Ir7 and Ir8 is less sure than the known error says.", "Where the asymmetry is near 1, Vzz's sign and axis say little."]}, "run_times": {"this_property": ["r²SCAN single point with electric field gradients (24 atoms, 120 k-points): 3.1 min on 4 vCPUs (Intel Xeon).", "r²SCAN single point (24 atoms, 120 k-points): 63 s on 16 vCPUs (Intel Xeon).", "Together these used 29 vCPU-minutes."]}}